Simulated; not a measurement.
{"material": "LaC₂ on Si(001)", "family": "metallic compounds on silicon and germanium", "design": {"semiconductor": "Si", "face": "(001)", "contact": "LaC2"}, "name": "LaC₂ on Si(001)", "semiconductor": "Si", "semiconductor_face": "(001)", "contact": "LaC2", "contact_structure": "relaxed from COD 4124622", "contact_space_group": "I4/mmm", "spin": "none, so any magnetic order is left out", "terminating_element": null, "segregated_element": null, "method": "Periodic cells of alternating semiconductor and contact, each with two interfaces and its own orientation of the contact, which takes the strain. The learned potential PET-MAD chose each cell's endings and arrangement. Our DFT code then relaxed all but the semiconductor's middle in r²SCAN (PAW, 480 eV). A barrier joins r²SCAN's Fermi level to the bulk's HSE06 band edges through the electrostatic potential in that middle, with spin–orbit coupling in the valence edge. It and the interface energy are means of the cell's two interfaces. The interface energy is against the bulk semiconductor and the strained contact, whose strain energy is the learned potential's, at the chemical potentials given, and against the pure element for any added atoms. A relaxation has settled once its forces are under 0.12 eV/Å and the next step promises under 0.03 eV, or once they are under 0.35 eV/Å and two steps have gained under 0.03 eV.", "check_against_measurements": {"summary": "This method failed its comparison with measurements on such contacts. Against published barriers of 12 compound contacts on Si and Ge, half of them sputtered nitrides and most with one reading, it was 0.30 eV off (root mean square). The difference between two contacts was 0.36 eV off, which is worse than the 0.26 eV of predicting none, and had the right sign in only 7 of 18 pairs that differ by 0.2 eV or more. Three of the nitrides, including the worst miss, had an amorphous layer at the interface, which the calculation lacks, but it fails without them too. SiGe and interface energies are unchecked. So these values are this method's, and aren't known to be a real contact's.", "properties": {}}, "notes": ["a negative interface energy may mean that the two crystals gain by reacting, or may come from a free chemical potential's being put in the middle of its range. The barrier is that of the arrangements found, and another search could give a different one", "every interface is clean and at 0 K; the search lets the outer 3 to 4 Å of each crystal mix, which for a reactive metal can take up most or all of the contact, as that may be only 11 Å thick", "the search is short and can miss the lowest arrangement, and the barriers have no image lowering or band bending", "the k-mesh is shifted to leave out the zone's centre, so states at a band's very edge aren't sampled; a negative barrier means that the Fermi level lies in the band, and its size is rough", "VASP supplied the band edges' small steps from the k-mesh to the true extrema, and the spin–orbit shift"], "electron_barrier_eV": 0.34, "hole_barrier_eV": 0.78, "hse06_band_gap_eV": 1.12, "interface_energy_J_per_m2": -0.01, "values_are": "means over the cells", "cells_without_a_result": 0, "barrier_standard_error_eV": 0.1, "barrier_standard_error_is": "from the 0.14 eV by which such a contact's cells usually scatter", "chemical_potentials_against_the_elements_eV": {"Si": 0.0, "La": -0.6, "C": -0.3}, "cells": [{"contact_face": "(001)", "contact_strains_percent": [-2.7, -2.7], "area_angstrom2": 59.2, "formula": "C29La20Si68", "electron_barrier_eV": 0.27, "hole_barrier_eV": 0.84, "interface_energy_J_per_m2": -0.12, "k_mesh": [4, 4, 1], "largest_force_eV_per_angstrom": 0.051, "relaxation_settled": true, "thickest_mixed_layer_angstrom": 0.0, "contact_atoms": 49, "contact_atoms_over_3.6_angstrom_from_the_semiconductors": 36, "structure_from_the_learned_potential": {"lattice_angstrom": [[7.693, 0.0, 0.0], [0.0, 7.693, 0.0], [3.839, -0.03, 37.761]], "species": ["C", "C", "C", "C", "C", "C", "C", "La", "La", "La", "La", "Si", "Si", "Si", "Si", "Si", "Si", "Si", "Si", "Si", "Si", "Si", "Si", "Si", "Si", "Si", "Si", "Si", "Si", "Si", "Si", "Si", "Si", "Si", "Si", "Si", "Si", "Si", "Si", "Si", "Si", "Si", "Si", "Si", "Si", "Si", "Si", "Si", "Si", "Si", "Si", "Si", "Si", "Si", "Si", "Si", "Si", "Si", "Si", "Si", "Si", "Si", "Si", "Si", "Si", "Si", "Si", "Si", "Si", "Si", "Si", "Si", "Si", "Si", "Si", "Si", "Si", "Si", "Si", "La", "La", "La", "La", "C", "C", "C", "C", "C", "C", "La", "La", "La", "La", "C", "C", "C", "C", "C", "C", "C", "C", "La", "La", "La", "La", "C", "C", "C", "C", "C", "C", "C", "C", "La", "La", "La", "La"], "cartesian_positions_angstrom": [[5.799, 3.833, -14.334], [5.8, 0.043, -14.328], [1.9, 0.044, -14.327], [1.902, 3.832, -14.335], [0.002, 5.783, -12.043], [3.851, 1.933, -12.025], [3.849, 5.781, -12.009], [1.979, 3.892, -11.786], [5.722, 3.891, -11.785], [5.72, 7.655, -11.777], [1.979, 7.656, -11.776], [0.005, 1.938, -10.302], [7.698, 5.764, -10.235], [3.853, 1.938, -10.2], [3.852, 5.76, -10.181], [1.879, 1.927, -8.863], [5.826, 1.928, -8.861], [5.792, 5.772, -8.841], [1.913, 5.772, -8.842], [1.921, 0.013, -7.482], [5.776, 0.013, -7.481], [5.776, 3.842, -7.479], [1.92, 3.841, -7.48], [3.848, 3.848, -6.127], [3.848, -0.001, -6.128], [0.002, 3.847, -6.121], [0.002, 0.0, -6.122], [3.846, 5.77, -4.76], [3.846, 1.923, -4.76], [0.0, 5.77, -4.76], [0.0, 1.923, -4.76], [5.77, 1.923, -3.4], [5.77, 5.77, -3.4], [1.923, 1.923, -3.4], [1.923, 5.77, -3.4], [5.77, 3.846, -2.04], [5.77, 7.693, -2.04], [1.923, 3.846, -2.04], [1.923, 7.693, -2.04], [0.0, 0.0, -0.68], [0.0, 3.846, -0.68], [3.846, 0.0, -0.68], [3.846, 3.846, -0.68], [0.0, 1.923, 0.68], [0.0, 5.77, 0.68], [3.846, 1.923, 0.68], [3.846, 5.77, 0.68], [1.923, 5.77, 2.04], [1.923, 1.923, 2.04], [5.77, 5.77, 2.04], [5.77, 1.923, 2.04], [1.923, 7.693, 3.4], [1.923, 3.846, 3.4], [5.77, 7.693, 3.4], [5.77, 3.846, 3.4], [3.846, 3.846, 4.76], [3.846, 0.0, 4.76], [0.0, 3.846, 4.76], [0.0, 0.0, 4.76], [3.845, 5.769, 6.12], [3.845, 1.923, 6.12], [7.69, 5.769, 6.126], [7.69, 1.923, 6.125], [1.924, 5.765, 7.484], [1.924, 1.918, 7.483], [5.764, 5.764, 7.488], [5.764, 1.918, 7.487], [1.948, 7.688, 8.837], [1.948, 3.841, 8.837], [5.737, 7.687, 8.842], [5.737, 3.84, 8.842], [7.691, 7.688, 10.167], [7.691, 3.84, 10.168], [3.84, 3.842, 10.251], [3.84, 7.686, 10.251], [0.004, 5.764, 11.51], [0.005, 1.917, 11.513], [3.833, 1.916, 11.651], [3.833, 5.763, 11.655], [5.856, -0.004, 13.093], [5.856, 3.845, 13.091], [1.822, 3.841, 13.098], [1.822, 7.685, 13.1], [7.684, 1.917, 13.335], [7.684, 5.764, 13.333], [5.712, 7.676, 15.618], [5.711, 3.839, 15.615], [1.96, 3.84, 15.619], [1.96, 7.677, 15.622], [3.84, 1.914, 16.32], [3.84, 5.76, 16.369], [7.688, 1.913, 16.151], [7.688, 5.758, 16.155], [5.756, 7.676, 16.911], [5.755, 3.844, 16.908], [1.92, 7.675, 16.915], [1.921, 3.843, 16.912], [3.837, 1.91, 18.835], [3.837, 5.757, 18.96], [7.682, 1.912, 18.897], [7.682, 5.758, 18.902], [1.932, 3.824, 19.522], [1.933, 7.687, 19.525], [5.751, 3.824, 19.52], [5.751, 7.687, 19.524], [3.839, 1.91, 20.131], [3.839, 5.757, 20.247], [7.685, 1.91, 20.18], [7.685, 5.759, 20.184], [1.914, 3.828, 22.141], [1.916, 7.683, 22.148], [5.769, 3.827, 22.14], [5.767, 7.683, 22.148], [7.693, 5.754, 22.905], [7.693, 1.906, 22.944], [3.845, 5.754, 22.958], [3.846, 1.909, 22.624]]}, "structure_relaxed_in_r2scan": {"lattice_angstrom": [[7.693, 0.0, 0.0], [0.0, 7.693, 0.0], [3.838, -0.028, 38.035]], "species": ["C", "C", "C", "C", "C", "C", "C", "La", "La", "La", "La", "Si", "Si", "Si", "Si", "Si", "Si", "Si", "Si", "Si", "Si", "Si", "Si", "Si", "Si", "Si", "Si", "Si", "Si", "Si", "Si", "Si", "Si", "Si", "Si", "Si", "Si", "Si", "Si", "Si", "Si", "Si", "Si", "Si", "Si", "Si", "Si", "Si", "Si", "Si", "Si", "Si", "Si", "Si", "Si", "Si", "Si", "Si", "Si", "Si", "Si", "Si", "Si", "Si", "Si", "Si", "Si", "Si", "Si", "Si", "Si", "Si", "Si", "Si", "Si", "Si", "Si", "Si", "Si", "La", "La", "La", "La", "C", "C", "C", "C", "C", "C", "La", "La", "La", "La", "C", "C", "C", "C", "C", "C", "C", "C", "La", "La", "La", "La", "C", "C", "C", "C", "C", "C", "C", "C", "La", "La", "La", "La"], "cartesian_positions_angstrom": [[5.789, 3.844, -14.542], [5.789, 0.039, -14.445], [1.905, 0.039, -14.446], [1.905, 3.844, -14.544], [0.001, 5.798, -12.054], [3.847, 1.882, -12.032], [3.847, 5.793, -11.996], [1.943, 3.885, -12.055], [5.75, 3.886, -12.054], [5.696, 7.648, -11.895], [1.998, 7.647, -11.895], [0.0, 2.042, -10.3], [7.693, 5.627, -10.267], [3.846, 2.253, -10.242], [3.846, 5.395, -10.205], [1.888, 1.961, -8.891], [5.805, 1.961, -8.891], [5.772, 5.73, -8.863], [1.92, 5.73, -8.862], [1.927, 0.012, -7.528], [5.766, 0.012, -7.528], [5.781, 3.834, -7.457], [1.912, 3.834, -7.457], [3.847, 3.847, -6.114], [3.846, -0.001, -6.145], [0.0, 3.847, -6.099], [0.0, 0.0, -6.148], [3.846, 5.77, -4.76], [3.846, 1.923, -4.76], [0.0, 5.77, -4.76], [0.0, 1.923, -4.76], [5.77, 1.923, -3.4], [5.77, 5.77, -3.4], [1.923, 1.923, -3.4], [1.923, 5.77, -3.4], [5.77, 3.846, -2.04], [5.77, 7.693, -2.04], [1.923, 3.846, -2.04], [1.923, 7.693, -2.04], [0.0, 0.0, -0.68], [0.0, 3.846, -0.68], [3.846, 0.0, -0.68], [3.846, 3.846, -0.68], [0.0, 1.923, 0.68], [0.0, 5.77, 0.68], [3.846, 1.923, 0.68], [3.846, 5.77, 0.68], [1.923, 5.77, 2.04], [1.923, 1.923, 2.04], [5.77, 5.77, 2.04], [5.77, 1.923, 2.04], [1.923, 7.693, 3.4], [1.923, 3.846, 3.4], [5.77, 7.693, 3.4], [5.77, 3.846, 3.4], [3.846, 3.846, 4.76], [3.846, 0.0, 4.76], [0.0, 3.846, 4.76], [0.0, 0.0, 4.76], [3.846, 5.769, 6.121], [3.846, 1.923, 6.12], [7.691, 5.769, 6.12], [7.691, 1.923, 6.119], [1.92, 5.768, 7.482], [1.92, 1.922, 7.48], [5.77, 5.768, 7.484], [5.77, 1.922, 7.482], [1.939, 7.692, 8.843], [1.939, 3.844, 8.845], [5.75, 7.692, 8.845], [5.75, 3.844, 8.848], [7.692, 7.692, 10.201], [7.692, 3.842, 10.205], [3.843, 3.843, 10.243], [3.843, 7.692, 10.24], [0.005, 5.77, 11.559], [0.004, 1.918, 11.565], [3.838, 1.918, 11.625], [3.838, 5.77, 11.618], [5.849, -0.006, 13.212], [5.846, 3.847, 13.194], [1.84, 3.847, 13.198], [1.837, 7.687, 13.217], [7.687, 1.917, 13.383], [7.687, 5.77, 13.376], [5.715, 7.684, 15.729], [5.708, 3.844, 15.698], [1.969, 3.844, 15.702], [1.962, 7.684, 15.732], [3.839, 1.92, 16.481], [3.839, 5.763, 16.561], [7.685, 1.922, 16.279], [7.685, 5.76, 16.278], [5.758, 7.68, 17.032], [5.755, 3.845, 17.001], [1.92, 7.68, 17.035], [1.923, 3.845, 17.005], [3.839, 1.912, 18.963], [3.839, 5.76, 19.089], [7.685, 1.917, 18.987], [7.685, 5.76, 18.983], [1.918, 3.834, 19.613], [1.92, 7.688, 19.655], [5.759, 3.834, 19.612], [5.757, 7.688, 19.653], [3.838, 1.911, 20.254], [3.839, 5.766, 20.381], [7.685, 1.902, 20.274], [7.685, 5.768, 20.268], [1.906, 3.831, 22.192], [1.913, 7.69, 22.29], [5.772, 3.831, 22.191], [5.764, 7.69, 22.289], [7.685, 5.755, 22.925], [7.685, 1.905, 22.968], [3.838, 5.76, 23.004], [3.838, 1.92, 22.727]]}}, {"contact_face": "(101)", "contact_strains_percent": [0.3, -2.7], "area_angstrom2": 59.2, "formula": "C32La20Si64", "electron_barrier_eV": 0.41, "hole_barrier_eV": 0.71, "interface_energy_J_per_m2": 0.1, "k_mesh": [4, 4, 1], "largest_force_eV_per_angstrom": 0.062, "relaxation_settled": true, "thickest_mixed_layer_angstrom": 0.0, "contact_atoms": 52, "contact_atoms_over_3.6_angstrom_from_the_semiconductors": 44, "structure_from_the_learned_potential": {"lattice_angstrom": [[7.693, 0.0, 0.0], [0.0, 7.693, 0.0], [-0.371, -1.938, 38.115]], "species": ["C", "C", "C", "C", "C", "C", "C", "C", "La", "La", "La", "La", "Si", "Si", "Si", "Si", "Si", "Si", "Si", "Si", "Si", "Si", "Si", "Si", "Si", "Si", "Si", "Si", "Si", "Si", "Si", "Si", "Si", "Si", "Si", "Si", "Si", "Si", "Si", "Si", "Si", "Si", "Si", "Si", "Si", "Si", "Si", "Si", "Si", "Si", "Si", "Si", "Si", "Si", "Si", "Si", "Si", "Si", "Si", "Si", "Si", "Si", "Si", "Si", "Si", "Si", "Si", "Si", "Si", "Si", "Si", "Si", "Si", "Si", "Si", "Si", "La", "La", "La", "La", "C", "C", "C", "C", "C", "C", "C", "C", "La", "La", "La", "La", "C", "C", "C", "C", "C", "C", "C", "C", "La", "La", "La", "La", "C", "C", "C", "C", "C", "C", "C", "C", "La", "La", "La", "La"], "cartesian_positions_angstrom": [[6.095, 4.903, -14.242], [2.25, 2.838, -14.245], [2.328, 6.775, -14.19], [6.172, 0.96, -14.192], [3.39, 2.846, -13.627], [7.236, 4.884, -13.626], [3.42, 6.792, -13.486], [7.264, 0.936, -13.491], [1.77, 4.77, -12.384], [5.617, 2.961, -12.384], [1.795, 0.99, -12.233], [5.64, 6.741, -12.228], [3.922, 5.022, -10.183], [0.074, 2.682, -10.179], [7.621, 5.186, -10.111], [3.778, 2.513, -10.112], [1.953, 5.629, -8.928], [5.799, 2.071, -8.925], [1.897, 2.012, -8.803], [5.741, 5.688, -8.801], [1.93, 7.654, -7.605], [5.776, 0.046, -7.604], [1.922, 3.861, -7.377], [5.768, 3.838, -7.374], [3.845, 3.845, -6.067], [3.852, 0.008, -6.189], [-0.0, 3.849, -6.068], [0.005, -0.007, -6.189], [3.846, 5.77, -4.76], [3.846, 1.923, -4.76], [0.0, 5.77, -4.76], [0.0, 1.923, -4.76], [5.77, 1.923, -3.4], [5.77, 5.77, -3.4], [1.923, 1.923, -3.4], [1.923, 5.77, -3.4], [5.77, 3.846, -2.04], [5.77, 7.693, -2.04], [1.923, 3.846, -2.04], [1.923, 7.693, -2.04], [0.0, 0.0, -0.68], [0.0, 3.846, -0.68], [3.846, 0.0, -0.68], [3.846, 3.846, -0.68], [0.0, 1.923, 0.68], [0.0, 5.77, 0.68], [3.846, 1.923, 0.68], [3.846, 5.77, 0.68], [1.923, 5.77, 2.04], [1.923, 1.923, 2.04], [5.77, 5.77, 2.04], [5.77, 1.923, 2.04], [1.923, 7.693, 3.4], [1.923, 3.846, 3.4], [5.77, 7.693, 3.4], [5.77, 3.846, 3.4], [3.846, 3.846, 4.76], [3.846, 0.0, 4.76], [0.0, 3.846, 4.76], [0.0, 0.0, 4.76], [3.842, 5.757, 6.177], [3.845, 1.929, 6.075], [7.692, 5.763, 6.075], [7.69, 1.933, 6.177], [5.844, 5.749, 7.487], [1.999, 1.937, 7.488], [5.688, 1.949, 7.493], [1.843, 5.735, 7.495], [2.021, 7.678, 8.818], [5.867, 0.007, 8.818], [5.678, 3.862, 8.918], [1.831, 3.822, 8.92], [0.128, 0.551, 10.096], [3.974, 7.133, 10.099], [3.723, 4.587, 10.178], [7.567, 3.096, 10.181], [5.938, 4.842, 12.277], [2.088, 2.869, 12.286], [5.913, 1.003, 12.31], [2.067, 6.705, 12.317], [4.319, 2.907, 13.535], [0.473, 4.805, 13.534], [4.278, 6.745, 13.604], [0.428, 0.966, 13.603], [1.574, 4.775, 14.228], [5.42, 2.933, 14.226], [5.411, 6.744, 14.232], [1.56, 0.96, 14.232], [7.678, 6.724, 15.573], [3.827, 0.982, 15.572], [7.668, 2.9, 15.574], [3.824, 4.809, 15.575], [2.241, 6.741, 17.004], [6.08, 0.968, 16.998], [2.23, 2.893, 17.008], [6.082, 4.821, 17.014], [3.331, 6.742, 17.676], [7.172, 0.959, 17.667], [3.323, 2.89, 17.676], [7.174, 4.818, 17.684], [5.594, 6.741, 19.061], [1.74, 0.969, 19.054], [5.588, 2.888, 19.054], [1.75, 4.814, 19.06], [0.17, 6.754, 20.454], [3.993, 0.977, 20.449], [0.149, 2.887, 20.446], [4.019, 4.805, 20.452], [1.266, 6.736, 21.116], [5.081, 0.968, 21.124], [1.236, 2.892, 21.122], [5.115, 4.813, 21.115], [3.532, 6.721, 22.543], [7.336, 0.961, 22.538], [3.49, 2.901, 22.539], [7.379, 4.829, 22.544]]}, "structure_relaxed_in_r2scan": {"lattice_angstrom": [[7.693, 0.0, 0.0], [0.0, 7.693, 0.0], [-0.38, -1.929, 38.256]], "species": ["C", "C", "C", "C", "C", "C", "C", "C", "La", "La", "La", "La", "Si", "Si", "Si", "Si", "Si", "Si", "Si", "Si", "Si", "Si", "Si", "Si", "Si", "Si", "Si", "Si", "Si", "Si", "Si", "Si", "Si", "Si", "Si", "Si", "Si", "Si", "Si", "Si", "Si", "Si", "Si", "Si", "Si", "Si", "Si", "Si", "Si", "Si", "Si", "Si", "Si", "Si", "Si", "Si", "Si", "Si", "Si", "Si", "Si", "Si", "Si", "Si", "Si", "Si", "Si", "Si", "Si", "Si", "Si", "Si", "Si", "Si", "Si", "Si", "La", "La", "La", "La", "C", "C", "C", "C", "C", "C", "C", "C", "La", "La", "La", "La", "C", "C", "C", "C", "C", "C", "C", "C", "La", "La", "La", "La", "C", "C", "C", "C", "C", "C", "C", "C", "La", "La", "La", "La"], "cartesian_positions_angstrom": [[6.106, 4.894, -14.291], [2.257, 2.821, -14.29], [2.313, 6.734, -14.254], [6.155, 0.985, -14.25], [3.443, 2.872, -13.757], [7.29, 4.847, -13.754], [3.452, 6.784, -13.632], [7.297, 0.928, -13.633], [1.765, 4.734, -12.458], [5.611, 2.982, -12.459], [1.774, 0.967, -12.357], [5.62, 6.747, -12.353], [3.905, 5.065, -10.202], [0.058, 2.635, -10.203], [7.612, 5.191, -10.148], [3.766, 2.508, -10.15], [1.931, 5.626, -8.919], [5.777, 2.07, -8.919], [1.887, 2.02, -8.81], [5.733, 5.677, -8.808], [1.924, 7.655, -7.605], [5.771, 0.042, -7.604], [1.922, 3.86, -7.375], [5.768, 3.835, -7.374], [3.845, 3.845, -6.064], [3.847, 0.007, -6.19], [-0.001, 3.848, -6.064], [0.001, -0.006, -6.19], [3.846, 5.77, -4.76], [3.846, 1.923, -4.76], [0.0, 5.77, -4.76], [0.0, 1.923, -4.76], [5.77, 1.923, -3.4], [5.77, 5.77, -3.4], [1.923, 1.923, -3.4], [1.923, 5.77, -3.4], [5.77, 3.846, -2.04], [5.77, 7.693, -2.04], [1.923, 3.846, -2.04], [1.923, 7.693, -2.04], [0.0, 0.0, -0.68], [0.0, 3.846, -0.68], [3.846, 0.0, -0.68], [3.846, 3.846, -0.68], [0.0, 1.923, 0.68], [0.0, 5.77, 0.68], [3.846, 1.923, 0.68], [3.846, 5.77, 0.68], [1.923, 5.77, 2.04], [1.923, 1.923, 2.04], [5.77, 5.77, 2.04], [5.77, 1.923, 2.04], [1.923, 7.693, 3.4], [1.923, 3.846, 3.4], [5.77, 7.693, 3.4], [5.77, 3.846, 3.4], [3.846, 3.846, 4.76], [3.846, 0.0, 4.76], [0.0, 3.846, 4.76], [0.0, 0.0, 4.76], [3.845, 5.762, 6.176], [3.848, 1.927, 6.069], [7.696, 5.766, 6.069], [7.692, 1.931, 6.176], [5.848, 5.758, 7.48], [2.001, 1.935, 7.481], [5.693, 1.944, 7.489], [1.846, 5.748, 7.49], [2.023, 7.684, 8.821], [5.87, 0.009, 8.819], [5.694, 3.863, 8.891], [1.847, 3.83, 8.893], [0.125, 0.563, 10.113], [3.974, 7.13, 10.113], [3.739, 4.557, 10.17], [7.584, 3.137, 10.172], [5.934, 4.839, 12.333], [2.087, 2.867, 12.335], [5.926, 1.002, 12.387], [2.079, 6.7, 12.387], [4.286, 2.897, 13.594], [0.441, 4.811, 13.592], [4.239, 6.724, 13.693], [0.391, 0.978, 13.693], [1.567, 4.77, 14.244], [5.415, 2.934, 14.241], [5.417, 6.757, 14.236], [1.57, 0.947, 14.232], [7.654, 6.74, 15.593], [3.808, 0.967, 15.592], [7.646, 2.906, 15.594], [3.8, 4.796, 15.597], [2.224, 6.728, 17.049], [6.063, 0.975, 17.044], [2.217, 2.884, 17.048], [6.072, 4.82, 17.052], [3.317, 6.738, 17.719], [7.157, 0.966, 17.713], [3.303, 2.888, 17.73], [7.154, 4.817, 17.738], [5.597, 6.747, 19.107], [1.739, 0.967, 19.098], [5.579, 2.886, 19.103], [1.748, 4.81, 19.11], [0.186, 6.75, 20.482], [4.005, 0.976, 20.483], [0.161, 2.88, 20.483], [4.036, 4.806, 20.48], [1.276, 6.719, 21.159], [5.097, 0.97, 21.156], [1.251, 2.89, 21.158], [5.123, 4.831, 21.161], [3.539, 6.74, 22.618], [7.349, 0.945, 22.613], [3.506, 2.913, 22.615], [7.387, 4.813, 22.621]]}}], "notes_on_the_results": {"notes": ["the chemical potentials given are in the middle of the range that the two crystals allow; the search could add or remove atoms at those, as if from a reservoir, and the interface energy includes what that gained; had the two crystals been their only source, with pure elements left over, the same cells would give about 0.4 J/m², or less if those elements reacted in turn"]}, "run_times": ["structure search with the learned potential PET-MAD, 4 runs (110 to 153 atoms): 552 to 830 s each on 16 vCPUs (AMD EPYC).", "r²SCAN relaxation in our DFT code, 2 runs (116 to 117 atoms): 93 to 113 s each on 16 vCPUs (Intel Xeon).", "r²SCAN single point in our DFT code (117 atoms): 317 s on 16 vCPUs (Intel Xeon).", "r²SCAN single point in our DFT code (116 atoms): 83 s on 16 vCPUs (Intel Xeon)."]}